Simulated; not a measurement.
{"formula": "GeS2", "space_group": "I-42d", "property": "point defect", "of": {"defect": "interstitial S"}, "method": {"name": "HSE06 supercell at one k-point, with the atoms held where r²SCAN left them after a search in PBEsol, and corrected for its size", "program": "VASP 6.6.1, with our DFT code for the band gap and the permittivities, and pydefect 0.10.1 for the correction", "known_error": "This sort of defect wasn't checked systematically, but donors' levels deeper than 0.1 eV were 0.3 eV from measured ones on average, and anion vacancies' 0.5 eV."}, "notes": ["Charges from +4 to −2 were calculated, in a supercell of 48 atoms whose images lie 11.4 Å apart. There, at one mean-value k-point, away from Γ, VASP relaxed 27 defect structures with PBEsol, and then, with r²SCAN, the best at each charge that the defect held. A relaxation stops, often at its first step in the second functional, once it is predicted to gain under 4 meV more in the first or 8 meV in the second, and that gain is counted. One that runs out of steps may have up to 50 meV left. The size correction (after Kumagai and Oba) uses a static permittivity of 7.5 to 9.0 by axis.", "VASP then ran HSE06 on six of the defect's structures and on the perfect cell, with the atoms held. Those are the states that were stable in r²SCAN or might become so, and the hybrid hasn't tested any other charge. The valence-band top is the perfect cell's highest level, moved by r²SCAN's step from its k-point to the true top, and the gap of 3.7 eV is HSE06's by our DFT code.", "Only the nearest neighbours are listed, so longer bonds may be left out.", "The remaining notes are on the crystal's structure and ground state.", "The measured crystal that matches it was made under high pressure, and may be only metastable at normal pressure.", "A real form can lie above another if it is made at high pressure or temperature. DFT can also misrank two forms, as r²SCAN puts rutile above anatase, and hcp Co above bcc.", "The gap in r²SCAN is typically 20 to 30% too narrow, by our tests."], "caution": "Some of these results are doubtful; see the notes after them.", "values": {"host_band_gap_eV": 3.7, "stable_charges": null, "transition_levels": [{"charges": "+2/0", "above_valence_band_eV": 0.59, "below_conduction_band_eV": 3.11}, {"charges": "0/-2", "above_valence_band_eV": null, "below_conduction_band_eV": null}]}, "structure": {"cell": {"a": 5.676, "c": 9.018}, "sites": [["Ge", "4a", 0, 0, 0], ["S", "8d", 0.2283, 0.25, 0.125]], "relaxed_in": "r²SCAN", "starting_structure": "a measured one from the Crystallography Open Database"}, "ground_state": {"method": "r²SCAN", "program": "our DFT code", "energy_above_hull_meV_per_atom": 7, "magnetic_order": "none"}, "notes_on_the_results": {"notes": ["The study in r²SCAN has these doubts. At a charge of −2, but for the move of the conduction-band bottom to HSE06's, electrons are bound hardly more deeply than in the perfect crystal, if at all, and may lie on the host. So that charge isn't counted. Whether a charge more negative than 0 is stable isn't known, since that turns on an energy that this method can't give. The hybrid ran only on its structures, so a level beside a charge of −2 isn't settled here either.", "As the Fermi level rises through the gap, the defect's charge seems to go from +2 to 0, then −2. (+2/0) lies 0.59 eV above the valence-band top and 3.11 eV below the conduction-band bottom. It takes more than one electron at once (negative U), and there the charge +1 lies 0.15 eV higher. (0/−2) isn't settled, and came out 3.31 eV above the valence-band top and 0.39 eV below the conduction-band bottom. It takes more than one electron at once (negative U), and there the charge −1 lies 0.10 eV higher.", "Counting from the valence-band top, the study from r²SCAN's energies, in the same gap, has (+2/+1) at 0.55 eV; (+1/0) at 0.59 eV; (0/−2) at 3.23 eV. Not all of that study's levels are settled.", "At a charge of −2, it has 1 S at 2.06 Å and 1 Ge at 2.34 Å, and one S atom has moved 1.3 Å off its site. At a charge of 0, it has 1 S at 2.05 Å and 1 Ge at 2.24 Å, and one S atom has moved 1.0 Å away from it. At a charge of +2, it has 2 S at 2.06 to 2.10 Å.", "At a charge of −2 at least one starting structure didn't settle, or rearranged the whole cell, and is left out.", "HSE06 often makes so wide a gap too narrow, by a few tenths of an eV or, in the widest, by over 2 eV, so levels may lie further from one edge or both than is given, and one just inside the true gap may be missed.", "The remaining notes are on the crystal's structure and ground state.", "Its volume ends 6% larger than in the measured structure from which it began, which is beyond the usual error.", "The crystal lies 7 meV per atom above another structure of this formula, a measured one (COD 2106673) in space group P2_1/c, whose strongest bonds, judged by their lengths, form layers."]}, "run_times": {"this_property": ["Our DFT code, r²SCAN single point (6 atoms, 75 k-points): 5 s on 4 vCPUs (AMD EPYC).", "Our DFT code, HSE06 single point with band energies (6 atoms, 75 k-points, bands at 7 k-points): 40 s on 16 vCPUs (AMD EPYC).", "Our DFT code, r²SCAN single point with band energies (6 atoms, 5×5×5 k-mesh, bands at 4 k-points): 6 s on 4 vCPUs (AMD EPYC).", "Our DFT code, r²SCAN DFPT Γ-point phonons, permittivity and Born charges with their ground state (6 atoms, 75 k-points, further k-points of its own for the field's response): 14 s on 16 vCPUs (AMD EPYC).", "pydefect, finite-size charge corrections, 36 runs: 1 to 3 s each on 4 vCPUs (AMD EPYC), summing to 72 s.", "Its runs, timed or not, include those on the perfect crystal, and the semilocal search for the defect's structures."]}}